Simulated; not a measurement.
{"step": "Rh(hfac)(CO)2* → Rh(CO)2* + hfac*", "covered_by": "Al*, 10 in the cell, or 5.6 a nm²", "abbreviations": {"hfac": "hexafluoroacetylacetonate, C5HO2F6"}, "face": "Rh(211)", "about": "Part of a network of reactions for the thermal atomic layer deposition of Rh on itself. The slab was cut from the crystal at rev-vdW-DF2's lattice (a = 3.811 Å), and is 8.4 Å thick, with its lowest 50% of atoms held. It has (111) terraces three atoms wide, between (100) steps. In rev-vdW-DF2's tests of this slab with Cl, CO and an adatom, a finer k-mesh than the energies' moved an energy of adsorption by up to 0.02 eV (1.3%), a wider cell (where the site was the same) by 0.006 eV (0.4%), and more held layers by 0.03 eV (1.7%), where the percentages are of those energies' mean size. The clean slab has no moment in rev-vdW-DF2, but r²SCAN+rVV10 has a magnetic state that is 2 meV an atom lower, which isn't used.", "method": "Plane-wave PAW DFT in our DFT code. rev-vdW-DF2 made the structures and vibrations, from starts that learned potentials proposed, and r²SCAN+rVV10, optB88-vdW and RPBE are single points on those structures. optB88-vdW is close kin to rev-vdW-DF2, so their agreement shows little. RPBE has no dispersion, so it binds large fragments too weakly, to the slab and to each other. A star marks what is adsorbed. Energies are electronic, with no zero-point energy unless they say so. PET-MAD ran with D3 dispersion. The slab is Rh120, with its lowest 60 atoms held, in a cell of 1.78 nm² by 25 Å, with a dipole correction. Its k-mesh is 2×2 shifted for structures and 2×2 shifted for energies, which are extrapolated from a Gaussian smearing of 0.2 eV. Each energy had a search for lower electronic states. rev-vdW-DF2's also tested for a magnet, and the other methods have spin only where it found one. In a bond or a structure the slab's atoms are marked (s) and the layer's (l), and z is from the slab's highest atom under the layer alone. Atoms count as bonded within 1.22 times the sum of their covalent radii plus 0.1 Å, and hollows of different stacking aren't told apart. Wavenumbers are with the slab held still, so by the reduced mass the stretch of a bond to one of its atoms is too low, by up to about half where that atom is much the lighter. The layer is held still too, so the stretch of a heavy atom's bond to one of its light atoms can be several times too low. The layer serves as the surface. Its atoms stay near their places in the lowest arrangement found in which all touch the slab, and none of the slab's moves by over about 1.8 Å. Each energy is taken against that layer alone. Whatever the equation names is added to the whole layer. Whether such a layer would form, or last at a process's temperature, isn't tested here. Each reactant and product is at its lowest found, in a cell of its own with the whole layer.", "the_layer_alone_in_rev-vdW-DF2": {"copies_by_their_bonds": {"Al to 5 Rh": 10}, "contacts_of_bonding_length_between_copies": {"Al–Al": 10}}, "search": "The learned potential PET-MAD began 64 scans, and refined the lowest. DFT tried 1 of its lowest paths, and a lower one may exist. Moves between sites are taken to be faster than the step.", "known_errors": ["Against 15 barriers of small molecules on Ru, Rh, Ir and NiAl, derived from measurements (three are those of functionals that match molecular beams, one of them RPBE), the mean absolute error was 0.41 eV (46% of the mean size) in rev-vdW-DF2, 0.50 (55%) in r²SCAN+rVV10, 0.35 (39%) in optB88-vdW and 0.16 (18%) in RPBE. On average rev-vdW-DF2 put the 7 from the gas 0.56 eV (77%) too low, the 5 splittings on the surface 0.29 eV (31%) too low and the 3 recombinations 0.28 eV (22%) too high. In rev-vdW-DF2, 29 differences between them of over 0.2 eV (0.87 on average) were 58% off, and 86% had the right sign. So rev-vdW-DF2 missed our pass mark (0.2 eV and 25%, with differences under 50% off and 85% right in sign). RPBE met it. Trends between faces are barely tested. No measured case had a halogen, a precursor or a large ligand, or was on Mo or a silicide.", "In all 26 whole reactions that were checked against tabulated enthalpies (of metal halides, carbonyls and RuO₄), all four methods put the way from the gaseous precursor to the film too far uphill, by a mean 1.6 to 1.9 eV a molecule (47% to 57% of the mean size). Their spread doesn't show this error, and how it's shared among the steps is unknown.", "That check is of clean faces. Among spectators only two values were checked, water's binding among O on Ru and CO's barrier to burning among O on Rh (with 0.44 of a layer, against the measured 0.5), and the mean absolute error was 0.18 eV (20% of the mean size) in rev-vdW-DF2, 0.33 (37%) in r²SCAN+rVV10, 0.18 (21%) in optB88-vdW and 0.27 (30%) in RPBE. These are too few for a pass.", "A lower arrangement may exist. A fragment that is no step's reactant has seldom had such a start.", "Of 161 random states and tops on covered faces, a search twice as long from another seed found one lower by over 0.1 eV for 29 (18%), by 1.12 eV at most, and only a higher one for 25. It found one for 1 of the 2 that had none.", "In 14 random cases with no spin in the narrower cells, VASP's r²SCAN+rVV10 gave the saddles' heights over their two ends within 0.008 eV of this program's on average (1.0% of their mean size), and 0.04 eV at worst."], "outcome": "The top is a saddle that was converged on DFT's forces, with a negative curvature along its mode. DFT relaxations from its two sides gave the structures before and after it. Those could stop at 0.05 eV/Å, so either may be a shelf and no true minimum.", "top_above_the_reactants_eV": {"covered": {"rev-vdW-DF2": 2.01, "r²SCAN+rVV10": 2.04, "optB88-vdW": 2.09, "RPBE": 2.16, "range": "0.15 eV, 7% of their mean size (0.08 eV without RPBE)"}, "clean": {"rev-vdW-DF2": 0.55, "r²SCAN+rVV10": 0.56, "optB88-vdW": 0.59, "RPBE": 0.53}}, "top_above_the_free_molecule_eV": {"covered": {"rev-vdW-DF2": -3.46, "r²SCAN+rVV10": -4.12, "optB88-vdW": -3.48, "RPBE": -0.62, "range": "3.50 eV, 120% of their mean size (0.66 eV without RPBE)", "signs": "agree"}, "clean": {"rev-vdW-DF2": -3.49, "r²SCAN+rVV10": -4.24, "optB88-vdW": -3.49, "RPBE": -0.97}}, "rise_of_the_top_from_the_clean_face_eV": {"rev-vdW-DF2": 0.03, "r²SCAN+rVV10": 0.12, "optB88-vdW": 0.01, "RPBE": 0.35, "range": "0.34 eV, 267% of their mean size (0.11 eV without RPBE)", "signs": "too near zero to tell"}, "rates": {"about": "By transition-state theory, at kT/h over the highest in free energy of the top and the two sides, with no tunnelling, diffusion or count of equivalent paths. Where two fragments meet, a constant is per site, and is to be multiplied by both coverages. The adsorbate's atoms vibrate harmonically on a rigid slab, with imaginary modes and those under 50 cm⁻¹ raised to that, which understates the entropy of what is loosely bound. They leave out the layer's own vibrations and the entropy of its arrangements. The products apart have no energy here, so no rise to them is counted.", "°C": [200, 300, 400], "forward": {"rev-vdW-DF2_zero_point_change_to_the_top_eV": -0.09, "rev-vdW-DF2_prefactor_over_the_top_at_300_°C_per_s": "1.6e+13", "log10_rate_constant_per_s": {"rev-vdW-DF2": [-7.3, -3.7, -1.1], "r²SCAN+rVV10": [-7.6, -4.0, -1.4], "optB88-vdW": [-8.1, -4.4, -1.7], "RPBE": [-8.9, -5.0, -2.2], "range": [1.6, 1.3, 1.1], "range_without_RPBE": [0.8, 0.7, 0.6]}}, "from_the_gas": {"about": "Of an ideal gas that is trapped at every collision, and then either leaves or takes this step, on 15 sites a nm².", "collisions_per_site_and_s_at_10_Pa": [4200.0, 3800.0, 3500.0], "log10_chance_per_collision": {"rev-vdW-DF2": [0.0, 0.0, 0.0], "r²SCAN+rVV10": [0.0, 0.0, 0.0], "optB88-vdW": [0.0, 0.0, 0.0], "RPBE": [-0.1, -0.9, -1.7], "range": [0.1, 0.9, 1.7], "range_without_RPBE": [0.0, 0.0, 0.0]}}}, "in_rev-vdW-DF2": {"apart": {"Rh(hfac)(CO)2*": "Rh to 3 Rh; C to 1 Rh (×2); O to 2 Al (×2)"}, "along_the_path": {"before": {"eV_against_the_top_on_the_structures_mesh": -0.1, "parting_Rh1–O6_Å": 2.26, "bonded": "Rh to 1 Al and 3 Rh; C to 1 Rh (×3); O to 1 Rh; C to 1 Al and 1 Rh; O to 2 Al"}, "top": {"eV_against_the_top_on_the_structures_mesh": 0.0, "parting_Rh1–O6_Å": 2.6, "bonded": "Rh to 1 Al and 2 Rh; C to 1 Rh (×2); O to 1 Rh; C to 2 Rh; H to 1 Rh; C to 1 Al and 1 Rh; O to 2 Al"}, "after": {"eV_against_the_top_on_the_structures_mesh": -0.79, "parting_Rh1–O6_Å": 3.91, "bonded": "Rh to 2 Al and 3 Rh; C to 1 Rh (×2); O to 1 Rh; C to 2 Rh; H to 1 Rh; C to 1 Al and 1 Rh; O to 2 Al"}}, "at_the_top": {"bonds_to_the_slab_Å": {"Rh1–Al(l)": [2.52], "Rh1–Rh(s)": [2.59, 2.87], "C2–Rh(s)": [2.01], "O6–Rh(s)": [2.1], "C7–Rh(s)": [2.21], "C8–Rh(s)": [2.16, 2.54], "H9–Rh(s)": [2.01], "C10–Rh(s)": [2.14], "C10–Al(l)": [2.5], "O11–Al(l)": [1.86, 1.96]}, "own_bonds_Å": {"Rh1–C2": 2.05, "C2–O3": 1.18, "Rh1–C4": 1.86, "C4–O5": 1.16, "O6–C7": 1.34, "C7–C8": 1.45, "C8–C10": 1.47, "C10–O11": 1.48, "C10–C12": 1.53, "C12–F13": 1.38, "C12–F14": 1.34, "C12–F15": 1.35, "C7–C16": 1.53, "C16–F17": 1.35, "C16–F18": 1.35, "C16–F19": 1.37}, "bader_charge_e": -2.47, "bader_charges_e": {"Rh1": -0.1, "C2": 0.82, "O3": -1.1, "C4": 0.92, "O5": -1.11, "O6": -1.01, "C7": 0.59, "C8": -0.15, "C10": 0.3, "O11": -1.35, "C12": 1.73, "F13": -0.65, "F14": -0.64, "F15": -0.61, "C16": 1.75, "F17": -0.64, "F18": -0.61, "F19": -0.64}, "work_function_eV": {"the_layer_alone": 4.77, "with_it": 5.38}, "wavenumbers_cm-1": "51i 39 48 51 57 59 69 79 100 102 112 133 139 140 181 205 217 225 279 320 351 354 364 367 374 381 417 440 447 459 470 476 495 502 523 557 603 624 660 695 722 770 867 926 1004 1028 1071 1098 1107 1127 1143 1231 1286 1329 1792 1976 2473", "structure_Å": "Rh1 0.00 0.00 1.73; C2 0.80 1.87 1.97; O3 0.67 2.68 2.82; C4 -0.82 -0.20 3.39; O5 -1.35 -0.31 4.41; O6 2.17 -1.40 2.08; C7 2.33 -2.73 2.16; C8 1.30 -3.53 1.53; H9 0.51 -2.75 1.27; C10 0.62 -4.83 1.61; O11 -0.83 -4.59 1.79; C12 0.97 -5.80 2.74; F13 0.06 -6.84 2.78; F14 2.18 -6.37 2.62; F15 0.91 -5.20 3.95; C16 3.16 -3.06 3.41; F17 3.55 -4.34 3.50; F18 2.48 -2.75 4.53; F19 4.30 -2.30 3.41; Rh(s) -0.01 -0.12 -0.86; Rh(s) 1.82 1.65 0.25; Al(l) -2.21 -0.59 0.69; Rh(s) 2.53 -0.94 0.06; Rh(s) 3.03 -3.55 0.23; Rh(s) 0.52 -2.73 -0.74; Rh(s) 1.01 -5.41 -0.41; Al(l) -1.40 -5.91 0.60; Al(l) -1.79 -3.32 0.63"}}, "notes": ["Rh(hfac)(CO)2* is bound differently on the clean face (Rh to 5 Rh; C to 1 Rh (×4); O to 1 Rh), so the two faces' values are of unlike states."], "doubts": ["Some of these results are doubtful; see the notes after them."], "notes_on_the_results": {"doubts": ["On PET-MAD 19 of 112 starts of Rh(hfac)(CO)2* broke up, so it may split as it lands. Its state is only the lowest that stayed whole."]}, "run_times": ["a search for a fragment's layers with the learned potential PET-MAD (160 atoms): 5,094 s on 16 vCPUs (Intel Xeon).", "anneals by molecular dynamics, and relaxations with a learned potential, and not DFT (130 atoms): 38 s on one shared H100.", "relaxations with a learned potential, and not DFT (130 atoms): 1 s on one shared H100.", "rev-vdW-DF2 relaxation of a slab in our DFT code, 3 runs (130 atoms): 169 to 191 s each on 16 vCPUs (AMD EPYC, Intel Xeon).", "rev-vdW-DF2 single point on a slab in our DFT code, with a search for lower electronic states, 3 runs (130 to 149 atoms): 74 to 1,089 s each on 16 vCPUs (AMD EPYC, Intel Xeon).", "a search for a fragment's poses with the learned potential PET-MAD (149 atoms): 3,103 s on 16 vCPUs (AMD EPYC).", "a search for a step's saddles with the learned potential PET-MAD (149 atoms): 5,798 s on 16 vCPUs (AMD EPYC).", "rev-vdW-DF2 search for a saddle and its ends in our DFT code, with the learned potential PET-MAD choosing the steps (149 atoms): 1,511 s on 16 vCPUs (AMD EPYC).", "r²SCAN+rVV10 single point on a slab in our DFT code, with a search for lower electronic states, 2 runs (130 to 149 atoms): 380 to 408 s each on 16 vCPUs (AMD EPYC, Intel Xeon).", "optB88-vdW single point on a slab in our DFT code, with a search for lower electronic states, 2 runs (130 to 149 atoms): 122 to 142 s each on 16 vCPUs (AMD EPYC, Intel Xeon).", "RPBE single point on a slab in our DFT code, with a search for lower electronic states, 2 runs (130 to 149 atoms): 83 to 176 s each on 16 vCPUs (AMD EPYC, Intel Xeon).", "rev-vdW-DF2 force constants of an adsorbate by finite differences in our DFT code, 4 runs (149 atoms): 1,204 to 4,466 s each on 16 vCPUs (AMD EPYC, Intel Xeon)."]}